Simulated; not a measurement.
{"property": "hyperfine couplings of a paramagnetic defect, as ESR and ENDOR would see them", "host": "4H-SiC", "formula": "SiC", "defect": "Mg on a site of Si next to an interstitial O", "symbol": "Mg_Si–O_i", "charge": -1, "spin_S": "1/2", "lies_on": "the quasi-cubic site of Si", "method": "Every coupling is calculated by DFT, and not measured, in the plane-wave PAW program VASP 6.6.1 (a patched build), with the tensors as in Szász, Hornos, Marsman and Gali (Phys. Rev. B 88, 075202). Each is under its method's name: the screened hybrid HSE06; DD-PBE0, an unscreened hybrid with a share of 1/ε∞ = 0.151 of exact exchange (with ε∞ from r²SCAN in our DFT code); the meta-GGA r²SCAN; or the GGA PBEsol. With less exact exchange a trapped carrier tends to spread further. The cell has 160 sites, on r²SCAN's lattice from our DFT code, with the Γ point alone, a cutoff of 405 eV and the PAW files C, Mg_pv, O and Si_GW. The starting structure and the spin came from an earlier search over sites, shapes and spins, in r²SCAN and HSE06 in our DFT code. HSE06 relaxed it at that spin, aiming at forces under 0.05 eV/Å. Each method was then made self-consistent at that one structure and spin, from HSE06's orbitals. To show the one k-point's error, which is probably smaller in the hybrids, PBEsol was also run on a 2×2×2 Monkhorst–Pack mesh. The contact term includes VASP's perturbative term for the core's polarisation at C and O, which VASP finds with a GGA's potential in every method. It leaves out the frozen core's polarisation at Mg and Si. The calculation is scalar-relativistic, with no spin–orbit coupling, and so has no g shift and no orbital term. It has no vibrations either. Nuclear spins, moments and abundances are from EasySpin's table, after Stone (IAEA INDC(NDS)-0658 and 0650).", "lab_check": "For nuclei other than transition-metal guests' own, the method passed its check against 73 measured couplings of 45 centres: HSE06's median error in a coupling's size was 7%, with 65 within 30%. DD-PBE0's was 7%, r²SCAN's 10% and PBEsol's 19%. HSE06's median error in 16 measured quadrupole couplings' sizes was 8%, and 58 of 71 centres had the point group of their source's model. Signs weren't checked, and many of the measured values were read from abstracts or from others' tables. Another 8 measured centres have no finished calculation.", "known_error": "In tests in HSE06 on a few centres, the largest coupling of the atom with the most spin changed by up to 7% in a cell twice as large (5 centres, in SiC, AlN, Si₃N₄ and HfO₂), by up to 3% with a higher cutoff and finer grids (9 centres), and by under 1% when relaxed further (10). In the first two of those tests, weaker couplings changed by up to 11% and 6%. All of those were at the Γ point. For five more centres in smaller cells of InGaZnO₄, In₂O₃ and ZnO, three of them at a mean-value point, the higher cutoff and finer grids changed none by over 4%. In narrower gaps the spin reaches further, and the errors are larger: for Se⁺ in Si, in PBEsol, 512 sites on a mesh changed the nearest Si's coupling by about 20%, and a weaker one by over a factor of two. Each PAW file was tested on a few small radicals or free ions, against all-electron X2C in PySCF in the same functional, with the coupling's operator by our own code. Each isotope below has VASP's error in a for the worst test with s-like spin, and for the worst with pure p or d spin, whose a comes from polarisation alone, where there was such a test. Those errors are percentages of the all-electron HSE06 value, and a positive one lies on the side away from zero. With p or d spin, much of r²SCAN's and PBEsol's difference from HSE06 in a is this error in the core's treatment, so b and the atoms' spins compare the functionals more fairly. The field gradients weren't tested in that way. Quadrupole couplings of B, Zn, Ga, Ge and In may be somewhat off. Searching 61 defects again, with three times the random moves, found a lower state at 7 of their 183 stable charges (4%).", "definitions": "Couplings are for H = S·A·I, with the state's whole spin S, and include the sign of the isotope's magnetic moment. The isotropic part a is the contact term. The axial part b is half of the dipolar principal value of largest size, so an axial tensor has a + 2b along its axis and a − b across it. At g = 2, 28.0 MHz splits a line by 1 mT. Vzz is the electric field gradient's principal value of largest size, and η is |Vxx − Vyy|/|Vzz|. In the methods other than HSE06, b and Vzz are from the principal values whose axes lie nearest to HSE06's. An atom's spin is the net spin, in electrons, of all the space that is nearer to it than to any other atom, so a vacancy's is shared among its neighbours. The parts by angular momentum are those within its PAW sphere, which misses much of a diffuse orbital and can take in some of a neighbour's. Places are in Å from the defect's middle. They and the axes are in the Cartesian frame of the primitive cell below. A small v is a vacancy.", "structure_in_HSE06": {"in_words": "One O lies 0.85 Å from a 4-fold site of C, with 1 C at 1.35 Å, 1 Si at 1.63 Å and 1 Mg at 1.94 Å. One Mg lies on a 4-fold site of Si, with 1 O at 1.94 Å and 4 C at 2.05 to 2.34 Å. Those two atoms are 1.94 Å apart. Of the host's other atoms, these have drawn apart: Si–C from 1.90 to 2.63 Å.", "atoms_as_element_x_y_z_spin": ["O 0.00 -0.71 -0.66 0.09", "Mg 0.00 0.71 0.66 0.02", "C 0.00 -1.60 0.36 0.65", "Si 0.00 -1.14 -2.24 0.01", "C -1.72 1.54 -0.09 0.00", "C 1.73 1.55 -0.09 0.00", "C 0.00 0.51 2.72 0.06", "C 0.00 0.65 -2.67 0.00"]}, "spin_on_all_atoms_by_element": {"HSE06": {"C": 0.83, "Mg": 0.02, "O": 0.09, "Si": 0.06}, "DD-PBE0": {"C": 0.82, "Mg": 0.02, "O": 0.09, "Si": 0.07}, "r²SCAN": {"C": 0.83, "Mg": 0.02, "O": 0.09, "Si": 0.06}, "PBEsol": {"C": 0.79, "Mg": 0.02, "O": 0.09, "Si": 0.09}, "PBEsol on the mesh": {"C": 0.79, "Mg": 0.02, "O": 0.1, "Si": 0.09}}, "isotopes": {"¹⁷O": {"I": "5/2", "γ/2π_MHz/T": -5.774, "Q_barn": -0.0256, "natural_abundance_percent": 0.038, "tests_on_radicals": {"with s-like spin": {"all_electron_a_in_HSE06_MHz": -275, "VASP's_error_percent": {"HSE06": 3, "r²SCAN": 15, "PBEsol": 6}}, "with pure p spin": {"all_electron_a_in_HSE06_MHz": -58.8, "VASP's_error_percent": {"HSE06": 5, "r²SCAN": 69, "PBEsol": 19}}, "VASP's_error_in_b_in_HSE06_percent": 2}}, "²⁵Mg": {"I": "5/2", "γ/2π_MHz/T": -2.608, "Q_barn": 0.199, "natural_abundance_percent": 10.0, "tests_on_radicals": {"with s-like spin": {"all_electron_a_in_HSE06_MHz": -177, "VASP's_error_percent": {"HSE06": 0, "r²SCAN": -6, "PBEsol": 0}}, "VASP's_error_in_b_in_HSE06_percent": 1}}, "¹³C": {"I": "1/2", "γ/2π_MHz/T": 10.708, "natural_abundance_percent": 1.07, "tests_on_radicals": {"with s-like spin": {"all_electron_a_in_HSE06_MHz": 288, "VASP's_error_percent": {"HSE06": 1, "r²SCAN": 9, "PBEsol": 5}}, "with pure p spin": {"all_electron_a_in_HSE06_MHz": 83.2, "VASP's_error_percent": {"HSE06": 5, "r²SCAN": 40, "PBEsol": 19}}, "VASP's_error_in_b_in_HSE06_percent": 3}}, "²⁹Si": {"I": "1/2", "γ/2π_MHz/T": -8.465, "natural_abundance_percent": 4.6832, "tests_on_radicals": {"with s-like spin": {"all_electron_a_in_HSE06_MHz": -416, "VASP's_error_percent": {"HSE06": 1, "r²SCAN": -5, "PBEsol": 2}}, "with pure p spin": {"all_electron_a_in_HSE06_MHz": -145, "VASP's_error_percent": {"HSE06": 3, "r²SCAN": -15, "PBEsol": 8}}, "VASP's_error_in_b_in_HSE06_percent": -1}}}, "about_the_shells": "No symmetry was imposed on the runs. The approximate point group has those of the crystal's operations that keep the nearby atoms within 0.07 Å (0.2 Å in a flexible network, if its bonds match), and the main spins and their couplings within 15%, in HSE06 or on a mesh if one was run. Spins and tensors are averaged over it, since the supercell and its k-point often have less symmetry than the defect. Where they split like nuclei by more than that, the group found is too low. A shell is the nuclei of one element that lie about as far from the defect's middle and whose principal values match within about 5% of the largest, by symmetry or by chance. Its values are their mean, and its place, neighbours and axis are those of one of them. Only the defect's own atoms, those with the most spin and the most strongly coupled are given, and none that lies nearly as close to the defect's image in the next cell. The values are for one frozen structure, whose spin can be gathered on fewer atoms than ESR finds. A real centre that hops or tunnels between like distortions shows their average, and one on another of the host's sites may differ.", "approximate_point_group": "Cs", "shells": [{"nucleus": "¹⁷O", "count": 1, "role": "the defect's own", "place_Å": "0.00 -0.71 -0.66", "from_the_nearest_atom_with_the_most_spin_Å": 1.35, "neighbours": "1 C at 1.35 Å, 1 Si at 1.63 Å and 1 Mg at 1.94 Å", "spin_on_each_atom": {"HSE06": 0.093, "DD-PBE0": 0.093, "r²SCAN": 0.092, "PBEsol": 0.093, "PBEsol on the mesh": 0.095}, "spin_in_its_sphere_in_HSE06": {"s": 0.003, "p": 0.064}, "isotropic_a_MHz": {"HSE06": -24.8, "DD-PBE0": -22.8, "r²SCAN": -35.4, "PBEsol": -18.0, "PBEsol on the mesh": -21.4}, "core's_part_of_a_in_HSE06_MHz": 11.8, "axial_b_MHz": {"HSE06": -16.7, "DD-PBE0": -16.6, "r²SCAN": -16.0, "PBEsol": -16.0, "PBEsol on the mesh": -16.3}, "principal_values_in_HSE06_MHz": [-58.2, -8.73, -7.32], "axis_of_b_in_HSE06": "0.00 0.78 0.62", "quadrupole_coupling_eQVzz/h_MHz": {"HSE06": -7.8, "DD-PBE0": -7.69, "r²SCAN": -7.78, "PBEsol": -7.3, "PBEsol on the mesh": -7.27}, "η_in_HSE06": 0.89}, {"nucleus": "²⁵Mg", "count": 1, "role": "the defect's own", "place_Å": "0.00 0.71 0.66", "from_the_nearest_atom_with_the_most_spin_Å": 2.34, "neighbours": "1 O at 1.94 Å and 4 C at 2.05 to 2.34 Å", "spin_on_each_atom": {"HSE06": 0.02, "DD-PBE0": 0.02, "r²SCAN": 0.018, "PBEsol": 0.022, "PBEsol on the mesh": 0.023}, "spin_in_its_sphere_in_HSE06": {"s": -0.001, "p": -0.001, "d": 0.006}, "isotropic_a_MHz": {"HSE06": 2.72, "DD-PBE0": 2.27, "r²SCAN": 2.41, "PBEsol": 0.74, "PBEsol on the mesh": 1.08}, "axial_b_MHz": {"HSE06": -0.34, "DD-PBE0": -0.34, "r²SCAN": -0.33, "PBEsol": -0.29, "PBEsol on the mesh": -0.28}, "principal_values_in_HSE06_MHz": [3.08, 3.04, 2.03], "axis_of_b_in_HSE06": "0.00 1.00 0.10", "quadrupole_coupling_eQVzz/h_MHz": {"HSE06": 19.1, "DD-PBE0": 18.7, "r²SCAN": 19.1, "PBEsol": 17.9, "PBEsol on the mesh": 17.8}, "η_in_HSE06": 0.11}, {"nucleus": "¹³C", "count": 1, "role": "the one with the most spin in HSE06", "place_Å": "0.00 -1.60 0.36", "neighbours": "1 O at 1.35 Å, 2 Si at 1.81 Å and 1 Mg at 2.34 Å", "spin_on_each_atom": {"HSE06": 0.65, "DD-PBE0": 0.628, "r²SCAN": 0.645, "PBEsol": 0.562, "PBEsol on the mesh": 0.555}, "spin_in_its_sphere_in_HSE06": {"s": 0.022, "p": 0.349}, "isotropic_a_MHz": {"HSE06": 76.3, "DD-PBE0": 67.4, "r²SCAN": 125, "PBEsol": 52.6, "PBEsol on the mesh": 50.6}, "core's_part_of_a_in_HSE06_MHz": -75.2, "axial_b_MHz": {"HSE06": 65.6, "DD-PBE0": 63.8, "r²SCAN": 67.6, "PBEsol": 56.4, "PBEsol on the mesh": 55.7}, "principal_values_in_HSE06_MHz": [207, 12.4, 9.05], "axis_of_b_in_HSE06": "0.00 0.76 0.65"}, {"nucleus": "²⁹Si", "count": 1, "place_Å": "0.00 -1.14 -2.24", "from_the_nearest_atom_with_the_most_spin_Å": 2.63, "neighbours": "1 O at 1.63 Å and 3 C at 1.84 to 1.85 Å", "spin_on_each_atom": {"HSE06": 0.015, "DD-PBE0": 0.015, "r²SCAN": 0.015, "PBEsol": 0.015, "PBEsol on the mesh": 0.015}, "spin_in_its_sphere_in_HSE06": {"s": 0.006, "p": 0.01, "d": 0.003}, "isotropic_a_MHz": {"HSE06": -57.0, "DD-PBE0": -58.3, "r²SCAN": -60.6, "PBEsol": -61.0, "PBEsol on the mesh": -58.5}, "axial_b_MHz": {"HSE06": -4.23, "DD-PBE0": -4.23, "r²SCAN": -4.17, "PBEsol": -3.98, "PBEsol on the mesh": -4.17}, "principal_values_in_HSE06_MHz": [-65.4, -52.8, -52.8], "axis_of_b_in_HSE06": "0.00 0.11 0.99"}, {"nucleus": "¹³C", "count": 1, "place_Å": "0.00 0.51 2.72", "from_the_nearest_atom_with_the_most_spin_Å": 3.17, "neighbours": "3 Si at 1.82 to 1.84 Å and 1 Mg at 2.07 Å", "spin_on_each_atom": {"HSE06": 0.057, "DD-PBE0": 0.061, "r²SCAN": 0.06, "PBEsol": 0.077, "PBEsol on the mesh": 0.079}, "spin_in_its_sphere_in_HSE06": {"s": 0.005, "p": 0.031}, "isotropic_a_MHz": {"HSE06": 27.0, "DD-PBE0": 26.8, "r²SCAN": 30.6, "PBEsol": 28.0, "PBEsol on the mesh": 29.5}, "core's_part_of_a_in_HSE06_MHz": -5.92, "axial_b_MHz": {"HSE06": 5.78, "DD-PBE0": 6.22, "r²SCAN": 6.22, "PBEsol": 7.45, "PBEsol on the mesh": 7.64}, "principal_values_in_HSE06_MHz": [38.6, 21.3, 21.1], "axis_of_b_in_HSE06": "0.00 0.30 0.95"}, {"nucleus": "²⁹Si", "count": 2, "place_Å": "-1.65 -2.24 0.76", "from_the_nearest_atom_with_the_most_spin_Å": 1.81, "neighbours": "4 C at 1.81 to 1.88 Å", "spin_on_each_atom": {"HSE06": 0.007, "DD-PBE0": 0.009, "r²SCAN": 0.004, "PBEsol": 0.012, "PBEsol on the mesh": 0.012}, "spin_in_its_sphere_in_HSE06": {"s": -0.004, "p": -0.01, "d": 0.012}, "isotropic_a_MHz": {"HSE06": 32.3, "DD-PBE0": 29.1, "r²SCAN": 33.2, "PBEsol": 23.0, "PBEsol on the mesh": 22.7}, "axial_b_MHz": {"HSE06": 0.84, "DD-PBE0": 0.69, "r²SCAN": 0.92, "PBEsol": 0.53, "PBEsol on the mesh": 0.55}, "principal_values_in_HSE06_MHz": [33.9, 32.0, 30.9], "axis_of_b_in_HSE06": "0.75 0.63 -0.22"}, {"nucleus": "¹³C", "count": 2, "place_Å": "1.56 -3.93 0.02", "from_the_nearest_atom_with_the_most_spin_Å": 2.83, "neighbours": "4 Si at 1.86 to 1.90 Å", "spin_on_each_atom": {"HSE06": 0.036, "DD-PBE0": 0.037, "r²SCAN": 0.038, "PBEsol": 0.04, "PBEsol on the mesh": 0.04}, "spin_in_its_sphere_in_HSE06": {"s": 0.004, "p": 0.019}, "isotropic_a_MHz": {"HSE06": 20.8, "DD-PBE0": 20.0, "r²SCAN": 22.9, "PBEsol": 18.8, "PBEsol on the mesh": 19.5}, "core's_part_of_a_in_HSE06_MHz": -3.65, "axial_b_MHz": {"HSE06": 3.94, "DD-PBE0": 4.03, "r²SCAN": 4.18, "PBEsol": 4.18, "PBEsol on the mesh": 4.11}, "principal_values_in_HSE06_MHz": [28.7, 17.0, 16.7], "axis_of_b_in_HSE06": "-0.36 0.92 0.17"}, {"nucleus": "²⁹Si", "count": 2, "place_Å": "3.09 -4.80 0.64", "from_the_nearest_atom_with_the_most_spin_Å": 4.46, "neighbours": "4 C at 1.85 to 1.89 Å", "spin_on_each_atom": {"HSE06": 0.008, "DD-PBE0": 0.008, "r²SCAN": 0.008, "PBEsol": 0.009, "PBEsol on the mesh": 0.008}, "spin_in_its_sphere_in_HSE06": {"s": 0.001, "p": 0.004, "d": 0.001}, "isotropic_a_MHz": {"r²SCAN": -12.6, "PBEsol": -13.2, "PBEsol on the mesh": -10.1}, "axial_b_MHz": {"HSE06": -1.47, "DD-PBE0": -1.52, "r²SCAN": -1.59, "PBEsol": -1.61, "PBEsol on the mesh": -1.52}, "principal_values_in_HSE06_MHz": [-13.9, -9.59, -9.46], "axis_of_b_in_HSE06": "0.83 -0.39 0.41"}], "agreement_between_methods": {"about": "Each is against HSE06. The overlap is 1 − Σ|s − s′|/Σ(|s| + |s′|) over all atoms, and is 1 where their spins are the same. The counts and the mean are over the shells above that have a principal value of 5 MHz or more in HSE06, and the mean is of the changes' sizes, in the principal value whose axis lies nearest to that of HSE06's largest.", "DD-PBE0": {"overlap_of_the_atoms'_spins": 0.98, "shells_with_the_same_sign_of_a": "7 of 7", "same_strongest_shell": true, "mean_change_in_the_largest_principal_value_percent": 4}, "r²SCAN": {"overlap_of_the_atoms'_spins": 0.98, "shells_with_the_same_sign_of_a": "7 of 7", "same_strongest_shell": true, "mean_change_in_the_largest_principal_value_percent": 12}, "PBEsol": {"overlap_of_the_atoms'_spins": 0.91, "shells_with_the_same_sign_of_a": "7 of 7", "same_strongest_shell": true, "mean_change_in_the_largest_principal_value_percent": 15}}, "host_crystal": {"space_group": "P6_3mc", "primitive_cell_Å": ["3.0779 0.0000 0.0000", "-1.5390 2.6655 0.0000", "0.0000 0.0000 10.0772"], "supercell_matrix": [[0, 4, 0], [2, -1, -1], [-5, -2, 0]], "nearest_image_Å": 12.3}, "run_times": ["a rough start in PBEsol or PBEsol+U, an HSE06 relaxation, and the couplings in HSE06 and then in the three other methods, and in PBEsol on a mesh, in VASP (161 atoms): 4,767 s on 16 vCPUs (AMD EPYC)."]}